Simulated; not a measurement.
{"formula": "CrH2Cl6", "space_group": "C2/c", "property": "magnetic ground state among collinear orders", "method": {"name": "r²SCAN+U+rVV10 (U = 1 eV on Cr)", "program": "dft", "known_error": "On oxides and halides with a U in our tests, it told rightly whether a magnet has a net moment or is an antiferromagnet in 158 of 184, missed measured ordered moments by 0.3 μB on average, and gave an order to 10 of 11 that really have none. Its competing phases and elements may have used any of our builds. Put on one zero, their energies agreed within 0.13 meV per atom in nine of ten, but about one magnetic run in fifty ended in another state."}, "notes": ["The moments are spins alone, and a site's is that within a sphere whose radius is about 0.4 of its atom's shortest bond.", "A label such as Cl1 counts that element's sites, in the structure's order.", "In our tests on five chlorides and bromides, the gap in r²SCAN with a U was up to 1.5 eV too narrow."], "caution": "Some of these results are doubtful; see the notes after them.", "structure": {"cell": {"a": 12.095, "b": 10.667, "c": 5.899, "beta": 96.5}, "sites": [["Cr", "4e", 0, 0.0936, 0.25], ["H", "8f", 0.1328, 0.4793, 0.4466], ["Cl", "8f", 0.1052, 0.0755, 0.6073], ["Cl", "8f", 0.1181, 0.2253, 0.1318], ["Cl", "8f", 0.1268, 0.4081, 0.6241]], "relaxed_in": "r²SCAN+U+rVV10 (U = 1 eV on Cr)", "starting_structure": "a calculated one from the Alexandria database"}, "values": {"magnetic_order": "ferromagnetic", "kind_of_order_is_decided_in_this_method": false, "net_moment_μB_per_formula_unit": 2.0, "magnetisation_T": 0.12, "site_moments_μB": {"Cr": 2.14, "Cl1": -0.04, "Cl2": -0.11}, "list_of_orders": [{"order": "parallel spins", "energy_meV_per_magnetic_atom": 0}, {"order": "spins opposed in none of the Cr–Cr pairs at 3.56 Å and half at 7.24 Å", "energy_meV_per_magnetic_atom": 0.3}, {"order": "spins opposed in none of the Cr–Cr pairs at 3.56 Å and all at 7.24 Å", "energy_meV_per_magnetic_atom": 0.4}, {"order": "spins opposed in 1/4 of the Cr–Cr pairs at 3.56 Å and 1/4 at 7.24 Å", "energy_meV_per_magnetic_atom": 3.0}, {"order": "spins opposed in all of the Cr–Cr pairs at 3.56 Å and all at 7.24 Å", "energy_meV_per_magnetic_atom": 11.8}]}, "ground_state": {"method": "r²SCAN+U+rVV10", "program": "dft", "energy_above_hull_meV_per_atom": 101}, "notes_on_the_results": {"notes": ["By their coarse meshes of k-points, the list's energies can be several meV off.", "The magnetic order is undecided, since the lowest states are too close to rank with confidence. One of them has opposed spins and no net moment, and the values are for another.", "This is the lowest state found from 16 collinear starts. The list's distances and energies, per Cr, are from rougher runs with fewer k-points, on the structure relaxed from parallel spins. With the full k-points, and relaxed only where that promised a gain, the best other state lies 0.3 meV per Cr higher. The gap depends on the order: in r²SCAN+U+rVV10 and on the same k-points, another state, with opposed spins and no net moment, has a gap that is 0.07 eV wider. The list leaves out further states, from +5.9 up.", "The electrons with a U may settle in several states, and this is the lowest that a search found in this cell."]}}